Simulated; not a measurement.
{"reaction": "HfBr4 + H2O → HfBr3(OH) + HBr", "what": "Exchange of Br in hafnium tetrabromide with H2O, in the gas", "ligands": {"OH": "hydroxo"}, "about": "Each species is calculated as one uncharged molecule in vacuum, in its lowest form found, whatever its form in a real solid, liquid or vapour. Molecules are chosen to fill series, and some have never been made.", "series": ["Exchange of Br in MBr4 with H2O, in the gas", "Exchange of X in HfX4 with H2O, in the gas", "Exchange of Br in HfBr4 with a co-reactant, in the gas"], "method": {"program": "The DFT code, in Gaussian basis sets, with all electrons and scalar relativity (X2C).", "structures": "Shapes, conformers and spins were searched with the learned potential OrbMol-v2. The lowest few of each spin were then relaxed in PBE0-D3(BJ), which also gave the harmonic vibrations. That used x2c-TZVPPall on C and H, and the energies' basis on other atoms.", "energies": "Single points on those structures, each with a search for lower electronic states, in x2c-TZVPPall (quadruple zeta from K on) with added diffuse functions, and with no counterpoise correction. Open shells are unrestricted, and so is a singlet where that lowers it. Each species has the spin that is lowest in ωB97M-V, which is the main method. ωB97M(2) is a double hybrid.", "CCSD(T)": "On restricted Hartree–Fock orbitals, in x2c-TZVPPall, plus MP2's change on going to x2c-QZVPPall with added diffuse functions. Hf to Hg instead have cc-pwCVTZ-PP and cc-pwCVQZ-PP, with core potentials. The valence is correlated, with any shells just under it, and the rest is frozen. It isn't extrapolated to a complete basis.", "thermal_terms": "An ideal gas at 1 bar, of rigid rotors with PBE0-D3(BJ)'s unscaled harmonic vibrations. The entropy of modes under about 100 cm⁻¹ is damped by Grimme's formula. Only one conformer counts, so entropies and free energies of floppy molecules are rough. All the methods share these terms, and the spin–orbit shift.", "charges_and_bond_orders": "Intrinsic charges and spin populations come from the DFT code's own form of intrinsic atomic orbitals, and bond orders are Wiberg–Mayer indices in similar orbitals.", "spin_orbit_coupling": "Its shift is that of self-consistent two-component PBE0, in a triple-zeta basis with spin–orbit core potentials on heavy atoms. A light degenerate radical has its first-order lowering instead, and a free F, Cl or Br atom has its hydride's shift plus that lowering (an atom's from the DFT code's built-in PBE atom)."}, "check_against_measurements": "This reaction counts as unchecked, as the check had too few cases like it. On 30 measured exchange enthalpies (nearly all the mean, per ligand, of replacing all of a centre's halides, methyls or hydrides with HF or water), ωB97M-V is off by a mean of 5 kJ/mol (11%), and passes the marks that were set beforehand.", "check_of_the_search": "Of 139 random reactions that were searched again, with 2.5 times the effort and other random starts, 0 of 263 species and 2 of 32 saddles came out over 4 kJ/mol lower. The largest fall in a barrier was 41 kJ/mol (13%). The reaction enthalpies moved by a mean of 0.1 kJ/mol (0.04%). That leaves out 1 whose repeat hadn't ended.", "products_less_reactants": {"enthalpy_at_298_K_kJ_per_mol": {"ωB97M-V": 5.6, "PBE0-D3(BJ)": 15.7, "r²SCAN-D4": 9.9, "ωB97M(2)": 13.6, "CCSD(T)": 7.2}, "agreement": "The 5 values agree on its sign. They span 10 kJ/mol, or 181% of ωB97M-V's.", "its_parts_kJ_per_mol": {"ωB97M-V electronic energy": 15.7, "spin–orbit shift": 0.5, "PBE0-D3(BJ) zero-point energy": -10.6, "heating to 298 K": 0.0}, "PBE0-D3(BJ)_entropy_at_298_K_J_per_mol_K": 22, "ωB97M-V_Gibbs_energy_at_1_bar_kJ_per_mol": {"298 K": -1, "500 K": -7, "700 K": -14}, "D3(BJ)_dispersion's_part_of_PBE0's_value_kJ_per_mol": 3.8}, "barrier": {"path": "One step, in the reactant's spin, in which one molecule of the co-reactant binds to the centre, and passes a hydrogen to the leaving ligand's donor atom. No other mechanism was searched, and one may be faster. Any complex of the two reactants isn't calculated here. Where a Lewis acid meets a base such as NH3 or H2O, the barrier from their complex can be higher by 100 kJ/mol or more.", "search": "It's the lowest found in 16 tries with the learned potential OrbMol-v2, refined in PBE0-D3(BJ). It was followed downhill to both sides in PBE0-D3(BJ) too.", "check_against_measurements": "This kind of step is unchecked, as the check had no such case. A check on 9 measured activation energies (of β-hydride elimination from alkyls of B, Al and Ga, and of the decay of SiH4, Si2H6 and GeH4) missed its marks, as only 5 gave a saddle in PBE0. With ωB97M-V added for such saddles, 9 of the same cases give one, and ωB97M-V is off by a mean of 10 kJ/mol (6.3%), and most on Si2H6, whose saddle lies under its products. Its changes between like molecules are 83% off, and too few are clear for a verdict.", "from_the_separate_reactants_to_the_saddle_without_tunnelling": {"enthalpy_at_298_K_kJ_per_mol": {"ωB97M-V": 16.5, "PBE0-D3(BJ)": 16.7, "r²SCAN-D4": 10.3, "ωB97M(2)": 22.7, "CCSD(T)": 18.9}, "agreement": "The 5 values agree on its sign. They span 12 kJ/mol, or 76% of ωB97M-V's.", "its_parts_kJ_per_mol": {"ωB97M-V electronic energy": 28.5, "spin–orbit shift": 0.6, "PBE0-D3(BJ) zero-point energy": -8.5, "heating to 298 K": -4.1}, "PBE0-D3(BJ)_entropy_at_298_K_J_per_mol_K": -130, "ωB97M-V_Gibbs_energy_at_1_bar_kJ_per_mol": {"298 K": 55, "500 K": 82, "700 K": 108}, "D3(BJ)_dispersion's_part_of_PBE0's_value_kJ_per_mol": -8.1}, "saddle_in_PBE0-D3(BJ)": {"imaginary_wavenumber_cm⁻¹": 396, "breaking": [{"bond": "O–H", "length_Å": 1.436, "order": 0.23}, {"bond": "Hf–Br", "length_Å": 2.997, "order": 0.29}], "forming": [{"bond": "Br–H", "length_Å": 1.541, "order": 0.67}, {"bond": "Hf–O", "length_Å": 1.995, "order": 0.77}], "moving_hydrogen's_intrinsic_charge_e": 0.25, "centre's_intrinsic_charge_e": 1.2, "atoms_Å": "Hf 0.000 0.000 0.000; Br -0.711 -1.983 -1.286; Br 2.451 -0.061 -0.269; Br 0.264 2.854 0.876; Br -0.800 -0.540 2.269; O -1.042 1.310 -1.087; H -0.614 2.448 -0.323; H -1.623 1.232 -1.844"}}, "rates": {"method": "Transition-state theory for this one path, with no tunnelling or recrossing, for a free precursor molecule in 100 Pa of the co-reactant. It's capped where the step or its reverse would outrun the collisions of hard spheres 5 Å across. Where the two bind by over about 90 kJ/mol, most of the precursor can be held as their complex, and reacts more slowly than this. It's the forward rate alone, in the high-pressure limit, so a small molecule at a reactor's pressure can be far slower, and a surface far faster. The rates aren't checked against measurements, and an error of 10 kJ/mol changes one 8-fold at 300 °C. The methods share their entropies, whose error can be tenfold too, and isn't in the spread.", "200 °C": {"log10_of_the_rate_per_s": {"ωB97M-V": 1.3, "PBE0-D3(BJ)": 1.3, "r²SCAN-D4": 2.0, "ωB97M(2)": 0.6, "CCSD(T)": 1.1}, "spread_across_methods_in_powers_of_ten": 1.4, "in_ωB97M-V": {"set_by": "the saddle", "ΔH_kJ_per_mol": 17, "log10_of_the_prefactor_of_exp(−ΔH/RT)_per_s": 3.3}}, "300 °C": {"log10_of_the_rate_per_s": {"ωB97M-V": 1.7, "PBE0-D3(BJ)": 1.7, "r²SCAN-D4": 2.3, "ωB97M(2)": 1.2, "CCSD(T)": 1.5}, "spread_across_methods_in_powers_of_ten": 1.1, "in_ωB97M-V": {"set_by": "the saddle", "ΔH_kJ_per_mol": 18, "log10_of_the_prefactor_of_exp(−ΔH/RT)_per_s": 3.4}}, "400 °C": {"log10_of_the_rate_per_s": {"ωB97M-V": 2.0, "PBE0-D3(BJ)": 2.0, "r²SCAN-D4": 2.5, "ωB97M(2)": 1.5, "CCSD(T)": 1.8}, "spread_across_methods_in_powers_of_ten": 1.0, "in_ωB97M-V": {"set_by": "the saddle", "ΔH_kJ_per_mol": 20, "log10_of_the_prefactor_of_exp(−ΔH/RT)_per_s": 3.5}}}, "species": [{"species": "HfBr4", "name": "hafnium tetrabromide", "formula": "Br4Hf", "spin": "singlet", "starts_relaxed": {"by the learned potential": 16, "by DFT, until clearly higher": 3}, "in_PBE0-D3(BJ)": {"bonds_to_the_centre": [{"ligand": "Br", "count": 4, "distances_Å": {"Hf–Br": 2.448}, "bond_order": 1.13, "relaxed_force_constant_N_per_m": 223, "ligand's_intrinsic_charge_e": -0.26}], "angles_degrees": {"Br–Hf–Br": [109, 110]}, "centre's_charge_e": {"intrinsic": 1.05, "Bader": 2.27}, "dipole_moment_D": 0.0, "highest_filled_level_eV": -8.84, "orbital_gap_eV": 6.58, "zero_point_energy_kJ_per_mol": 8.3, "entropy_at_298_K_J_per_mol_K": 402, "strongest_harmonic_infrared_bands_[cm⁻¹,km/mol]": [[275, 135]], "atoms_Å": "Hf 0.000 0.000 0.000; Br -1.621 -1.117 -1.455; Br 2.182 0.061 -1.109; Br -0.751 2.286 0.452; Br 0.190 -1.232 2.108"}}, {"species": "H2O", "name": "water", "formula": "H2O", "smiles": "O", "spin": "singlet"}, {"species": "HfBr3(OH)", "name": "tribromo(hydroxo)hafnium", "formula": "HBr3HfO", "spin": "singlet", "starts_relaxed": {"by the learned potential": 24, "by DFT, until clearly higher": 3}, "in_PBE0-D3(BJ)": {"bonds_to_the_centre": [{"ligand": "Br", "count": 3, "distances_Å": {"Hf–Br": 2.47}, "bond_order": 1.06, "relaxed_force_constant_N_per_m": 210, "ligand's_intrinsic_charge_e": -0.32}, {"ligand": "OH", "count": 1, "distances_Å": {"Hf–O": 1.866}, "bond_order": 1.16, "relaxed_force_constant_N_per_m": 498, "ligand's_intrinsic_charge_e": -0.29}], "angles_degrees": {"Br–Hf–Br": [110], "Br–Hf–O": [109]}, "centre's_charge_e": {"intrinsic": 1.23, "Bader": 2.41}, "dipole_moment_D": 2.68, "highest_filled_level_eV": -8.52, "orbital_gap_eV": 6.87, "zero_point_energy_kJ_per_mol": 38.5, "entropy_at_298_K_J_per_mol_K": 415, "strongest_harmonic_infrared_bands_[cm⁻¹,km/mol]": [[137, 16], [213, 276], [271, 107], [748, 129], [4013, 375]], "atoms_Å": "Hf 0.000 0.000 0.000; Br -1.833 -1.349 -0.959; Br 1.865 -1.474 0.670; Br -0.821 1.256 1.960; O 0.609 1.206 -1.287; H 0.919 1.821 -1.944"}}, {"species": "HBr", "name": "hydrogen bromide", "formula": "HBr", "smiles": "Br", "spin": "singlet"}], "run_times": ["search over shapes, conformers and spins, with the learned potential OrbMol-v2, 4 runs (2 to 6 atoms): 10 to 20 s each on 4 vCPUs (AMD EPYC).", "PBE0-D3(BJ) relaxations and vibrations, in the DFT code, 2 runs (5 to 6 atoms): 403 to 451 s each on 8 vCPUs (AMD EPYC).", "single points in four functionals, with PBE0's charges and bond orders, in the DFT code, 3 runs (5 to 8 atoms): 61 to 104 s each on 8 vCPUs (AMD EPYC).", "PBE0-D3(BJ) relaxations and vibrations, in the DFT code, 2 runs (2 to 3 atoms): 6 to 7 s each on 4 vCPUs (AMD EPYC).", "single points in four functionals, with PBE0's charges and bond orders, in the DFT code, 2 runs (2 to 3 atoms): 10 to 13 s each on 4 vCPUs (AMD EPYC).", "PBE0 single points without and with spin–orbit coupling, in the DFT code, 4 runs (2 to 6 atoms): 3 to 16 s each on 4 vCPUs (AMD EPYC).", "CCSD(T) in a triple-zeta basis, and MP2 in a quadruple-zeta one, in the DFT code, 3 runs (5 to 8 atoms): 83 to 346 s each on 16 vCPUs (AMD EPYC).", "CCSD(T) in a triple-zeta basis, and MP2 in a quadruple-zeta one, in the DFT code, 2 runs (2 to 3 atoms): 3 s each on 4 vCPUs (AMD EPYC).", "search for the saddle point, with the learned potential OrbMol-v2 (8 atoms): 69 s on 4 vCPUs (AMD EPYC).", "PBE0-D3(BJ) saddle search and vibrations, in the DFT code (8 atoms): 828 s on 8 vCPUs (AMD EPYC).", "PBE0 single points without and with spin–orbit coupling, in the DFT code (8 atoms): 10 s on 8 vCPUs (AMD EPYC)."]}